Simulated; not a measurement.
{"formula": "Li2Mg5H12", "space_group": "C2/m", "property": "spin–orbit splittings at the band edges", "method": {"name": "r²SCAN with spin–orbit coupling", "program": "dft", "known_error": "In our tests on 11 semiconductors with no atom heavier than tellurium, r²SCAN's split-off energies were typically 5% under the measured ones (in Carrier and Wei, arXiv:cond-mat/0403409), while its gaps are usually too narrow, and its spin splittings have had only one test against measurement (Sakano et al., arXiv:1205.3005)."}, "notes": ["The bands, and so the gap, were made self-consistent with spin–orbit coupling, with no atom moved.", "The crystal has an inversion, which with time reversal keeps every level twofold, so no band's spins are split.", "Coordinates of k are in the reciprocal axes of the conventional cell.", "The remaining notes are on the crystal's structure and ground state.", "The gap in r²SCAN is typically 20 to 30% too narrow, by our tests."], "values": {"r²SCAN_gap_without_the_coupling_eV": 2.46, "r²SCAN_gap_with_the_coupling_eV": 2.46, "valence_top_at": "near k = (0.04, 0.38, −0.23)", "conduction_bottom_at": "Γ", "valence_spin_splitting_meV": 0, "valence_spin_splitting_coefficient_α_eV_Å": 0, "conduction_spin_splitting_meV": 0, "conduction_spin_splitting_coefficient_α_eV_Å": 0}, "structure": {"cell": {"a": 10.748, "b": 5.203, "c": 6.453, "beta": 106.36}, "sites": [["Li", "4g", 0, 0.2305, 0], ["Mg", "2c", 0, 0, 0.5], ["Mg", "4i", 0.3102, 0, 0.154], ["Mg", "4i", 0.3188, 0, 0.6547], ["H", "4i", 0.0272, 0, 0.798], ["H", "4i", 0.4915, 0, 0.1961], ["H", "8j", 0.1491, 0.2537, 0.5545], ["H", "8j", 0.1796, 0.2664, 0.1113]], "relaxed_in": "r²SCAN", "starting_structure": "a calculated one from the Alexandria database"}, "ground_state": {"method": "r²SCAN", "program": "dft", "energy_above_hull_meV_per_atom": 68, "magnetic_order": "none"}, "notes_on_the_results": {"notes": ["Without the coupling, neither edge is a threefold level that lies clear of the other bands, so no split-off energy is given."]}, "run_times": {"this_property": ["r²SCAN+SOC single point with band energies (19 atoms, 72 k-points, with a search for the band edges over many further k-points): 7 s on 16 vCPUs (Intel Xeon)."]}}